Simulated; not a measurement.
{"title": "The residual resistivity of Mo (bcc) with O between the sites, 3.0 for each 100 of all its sites", "composition, at.%": {"Mo": 97.1, "O": 2.9}, "the perfect crystal": "Mo (bcc), Im-3m (229)", "series": ["The residual resistivity of Mo (bcc) with O between the sites", "The residual resistivity of Mo (bcc) with defects, about 3 for each 100 of all the crystal's sites", "The residual resistivity of conductors with O between the sites, about 3 for each 100 of all the crystal's sites"], "method": "The Kubo–Greenwood formula, summed by our own script on the levels and velocities of plane-wave PAW DFT in VASP 6.6.1, in r²SCAN, PBEsol and LDA, all on structures that PBEsol relaxed at 520 eV on 2×2×2 k-points. Each method has one self-consistent run on each cell, on 8 other inequivalent k-points, at 400 eV, with a Gaussian smearing of 0.1 eV and the PBE PAW datasets O and Mo. The runs have no spin, and no moments were tried. A periodic cell conducts perfectly by itself, so each one's conductivity, as a mean over directions, was summed with an added scattering rate η of 0.1 to 0.5 eV (a Lorentzian's half width), and fitted to 1/(ρ + aη) + cη. The result is the cells' mean ρ, and the extrapolation is our own. The atoms are at rest, so it leaves out phonons, as well as grain boundaries, surfaces, spin–orbit coupling and localisation beyond the cell.", "structures found by": "Three supercells of different shapes each had 200 Mo sites. In each, 6 O atoms were put at random, but at least 2.45 Å apart, on images of one place. That place is the lowest that the learned potential PET-MAD found for a lone one, by relaxing it from 3 holes and points between neighbours. Each cell was shaken and relaxed on PET-MAD, and PBEsol then relaxed its atoms and its cell. The disorder is frozen in, and wasn't annealed. We didn't calculate whether the crystal would hold so much, or would hold it in this form, so a real film may instead have other defects, clusters or a second phase.", "our tests": "We compared about 680 of our results with about 3 defects for each 100 sites, in PBEsol, with the dilute limit by another method and program, which they needn't match exactly. In hosts with ample carriers, about 530 defects with no spin gave a median of 0.99 times that limit, with four fifths between 0.78 and 1.22 times, and all between 0.3 and 2.5. Another 70 weak scatterers, whose limit is under 5 µΩ·cm, gave 0.8 to 2.3 times, and 34 that were run with spin 0.2 to 1.9. In semimetals and other hosts with few carriers, 46 gave 0.1 to 3.3 times. That leaves out the cases that we call unresolved and ten whose guests lay in another place, and no larger amount was compared. The functionals share these errors, so their spread is no bound on them.", "lab check": "This method narrowly passed its lab check on crystals. r²SCAN (or PBEsol, for three with moments) was off by a factor of 1.32 on average, where our limit for passing is 1.35, against the measured residual resistivities of 21 crystals with 2 to 26% of vacancies or solutes. It gave 0.6 to 1.3 times the measured value, but 3.5 times for one nitride whose perfect crystal is unstable. It put in the right order all ten pairs that differ only in amount, and whose measured values differ by over 20%. None had interstitials or exchanged atoms, and none was of NiAl, TiN, Ru, Mo, Rh or Ir.", "results": {"r²SCAN": {"the residual resistivity, in µΩ·cm": 22.8, "the same from each cell alone, µΩ·cm": [23.7, 22.0, 22.7], "the same from η of 0.2 to 0.6 eV, µΩ·cm": 23.9, "the same for the perfect crystal, which should give zero, µΩ·cm": 0.1, "states at the Fermi level, per eV and atom": 0.58, "the perfect crystal's states there": 0.52}, "PBEsol": {"the residual resistivity, in µΩ·cm": 21.9, "the same from each cell alone, µΩ·cm": [22.1, 21.1, 22.5], "the same from η of 0.2 to 0.6 eV, µΩ·cm": 23.1, "the same for the perfect crystal, which should give zero, µΩ·cm": 0.1, "states at the Fermi level, per eV and atom": 0.64, "the perfect crystal's states there": 0.57}, "LDA": {"the residual resistivity, in µΩ·cm": 21.5, "the same from each cell alone, µΩ·cm": [21.8, 20.8, 22.1], "the same from η of 0.2 to 0.6 eV, µΩ·cm": 22.7, "the same for the perfect crystal, which should give zero, µΩ·cm": 0.1, "states at the Fermi level, per eV and atom": 0.64, "the perfect crystal's states there": 0.57}}, "the methods' range, as % of their mean": 6, "the resistivity over the number of defects for each 100 of all the sites, µΩ·cm": {"r²SCAN": 7.6, "PBEsol": 7.3, "LDA": 7.2}, "each element's rough share of the states at the Fermi level within the atoms' spheres, in r²SCAN, %": {"Mo": 99, "O": 1}, "the relaxed cells, in PBEsol": {"density, g/cm³": 10.4, "the perfect crystal's density, g/cm³": 10.5, "swelling over the perfect crystal with as many sites, % by volume (unsure by 0.5 points or more)": 1.6, "a guest's mean number of host atoms within 1.25 times its distance from the second nearest": {"Mo": 5.7}, "the largest principal strain of any cell against the perfect crystal, at equal volumes, % (unsure by up to 2 points)": 0.6, "rms move of the atoms from their sites, Å": 0.11, "shortest and typical distance from an atom of the first element to the nearest of the second, Å": {"O–O": [2.56, 4.76], "O–Mo": [1.95, 1.96], "Mo–Mo": [2.43, 2.67]}}, "the first cell": {"vectors, Å": [[-3.147, -6.26, -12.555], [3.159, -12.517, 6.273], [-14.165, -1.553, 4.703]], "atoms, Å": [["O", -9.45, -10.93, 6.28], ["O", -11.02, -12.31, -6.46], ["O", -3.05, -15.62, -1.58], ["O", -10.99, -10.96, 0.0], ["O", -1.53, -15.76, -6.4], ["O", -3.19, -10.86, 4.75], ["Mo", -9.4, -18.76, -3.15], ["Mo", -7.89, -17.21, -4.7], ["Mo", -6.39, -15.63, -6.28], ["Mo", -6.26, -18.76, -3.14], ["Mo", -4.73, -17.24, -4.74], ["Mo", -3.47, -15.57, -6.38], ["Mo", -1.55, -14.09, -7.87], ["Mo", -1.52, -17.24, -4.76], ["Mo", -14.24, -14.04, -4.67], ["Mo", -12.97, -12.38, -6.26], ["Mo", -13.76, -17.18, -1.58], ["Mo", -12.52, -15.57, -3.16], ["Mo", -10.99, -14.04, -4.67], ["Mo", -9.09, -12.53, -6.26], ["Mo", -7.83, -10.92, -7.88], ["Mo", -6.29, -9.37, -9.42], ["Mo", -4.72, -7.83, -10.98], ["Mo", -12.51, -18.77, 0.0], ["Mo", -10.86, -17.18, -1.58], ["Mo", -9.41, -15.63, -3.15], ["Mo", -7.81, -14.08, -4.7], ["Mo", -6.19, -12.49, -6.3], ["Mo", -4.71, -10.93, -7.86], ["Mo", -3.17, -9.36, -9.41], ["Mo", -7.8, -17.19, -1.57], ["Mo", -6.27, -15.65, -3.16], ["Mo", -4.75, -14.04, -4.74], ["Mo", -3.12, -12.49, -6.29], ["Mo", -1.6, -10.94, -7.83], ["Mo", -4.7, -17.21, -1.58], ["Mo", -3.13, -15.66, -3.53], ["Mo", -1.53, -14.03, -4.72], ["Mo", 0.06, -15.64, -3.17], ["Mo", -15.75, -9.36, -6.28], ["Mo", -14.13, -7.8, -7.85], ["Mo", -14.24, -10.88, -4.7], ["Mo", -12.61, -9.32, -6.3], ["Mo", -10.99, -7.8, -7.86], ["Mo", -14.11, -14.05, -1.56], ["Mo", -12.62, -12.49, -3.18], ["Mo", -11.0, -10.91, -4.87], ["Mo", -9.38, -9.34, -6.31], ["Mo", -7.84, -7.8, -7.86], ["Mo", -6.28, -6.25, -9.44], ["Mo", -12.5, -15.61, 0.0], ["Mo", -10.97, -14.06, -1.58], ["Mo", -9.37, -12.51, -3.18], ["Mo", -7.8, -10.92, -4.72], ["Mo", -6.26, -9.37, -6.28], ["Mo", -4.72, -7.8, -7.84], ["Mo", -3.15, -6.24, -9.41], ["Mo", -10.97, -17.2, 1.57], ["Mo", -9.39, -15.63, -0.01], ["Mo", -7.83, -14.07, -1.56], ["Mo", -6.25, -12.51, -3.13], ["Mo", -4.69, -10.94, -4.71], ["Mo", -3.13, -9.38, -6.27], ["Mo", -1.58, -7.81, -7.83], ["Mo", -7.84, -17.21, 1.56], ["Mo", -6.27, -15.64, 0.01], ["Mo", -4.7, -14.07, -1.56], ["Mo", -3.11, -12.51, -3.16], ["Mo", -1.55, -10.94, -4.71], ["Mo", -3.15, -15.65, 0.37], ["Mo", -1.54, -14.09, -1.56], ["Mo", 0.01, -12.53, -3.15], ["Mo", 0.02, -15.67, 0.02], ["Mo", -14.16, -7.79, -4.71], ["Mo", -12.55, -6.24, -6.28], ["Mo", -14.17, -10.94, -1.59], ["Mo", -12.59, -9.35, -3.19], ["Mo", -11.0, -7.81, -4.74], ["Mo", -9.41, -6.24, -6.29], ["Mo", -12.58, -12.5, 0.0], ["Mo", -11.0, -10.94, -1.97], ["Mo", -9.41, -9.36, -3.2], ["Mo", -7.84, -7.8, -4.71], ["Mo", -6.28, -6.26, -6.26], ["Mo", -4.7, -4.68, -7.85], ["Mo", -12.59, -15.66, 3.13], ["Mo", -11.0, -14.08, 1.59], ["Mo", -9.41, -12.51, -0.01], ["Mo", -7.85, -10.95, -1.6], ["Mo", -6.27, -9.38, -3.14], ["Mo", -4.7, -7.82, -4.7], ["Mo", -3.14, -6.26, -6.29], ["Mo", -9.43, -15.68, 3.14], ["Mo", -7.87, -14.08, 1.55], ["Mo", -6.28, -12.52, -0.02], ["Mo", -4.71, -10.95, -1.56], ["Mo", -3.13, -9.4, -3.13], ["Mo", -1.57, -7.84, -4.7], ["Mo", -6.28, -15.66, 3.15], ["Mo", -4.73, -14.06, 1.62], ["Mo", -3.15, -12.51, 0.02], ["Mo", -1.58, -10.97, -1.56], ["Mo", -0.01, -9.41, -3.1], ["Mo", -1.56, -14.07, 1.61], ["Mo", -0.01, -12.55, -0.01], ["Mo", 1.59, -14.13, 1.56], ["Mo", -15.74, -6.25, -3.14], ["Mo", -14.16, -7.83, -1.57], ["Mo", -12.58, -6.26, -3.15], ["Mo", -12.6, -9.4, -0.01], ["Mo", -11.01, -7.83, -1.6], ["Mo", -9.44, -6.27, -3.14], ["Mo", -7.88, -4.7, -4.65], ["Mo", -12.61, -12.54, 3.19], ["Mo", -11.06, -10.97, 1.96], ["Mo", -9.43, -9.38, -0.01], ["Mo", -7.87, -7.83, -1.56], ["Mo", -6.29, -6.26, -3.12], ["Mo", -4.71, -4.71, -4.66], ["Mo", -11.04, -14.14, 4.71], ["Mo", -9.45, -12.57, 3.17], ["Mo", -7.9, -10.95, 1.59], ["Mo", -6.31, -9.4, 0.0], ["Mo", -4.73, -7.83, -1.57], ["Mo", -3.14, -6.28, -3.13], ["Mo", -1.57, -4.73, -4.71], ["Mo", -12.59, -3.27, 0.0], ["Mo", -7.86, -14.15, 4.69], ["Mo", -6.36, -12.53, 3.12], ["Mo", -4.76, -10.95, 1.56], ["Mo", -3.16, -9.4, 0.0], ["Mo", -1.59, -7.84, -1.56], ["Mo", -4.74, -14.08, 4.72], ["Mo", -3.15, -12.54, 3.12], ["Mo", -1.57, -10.96, 1.56], ["Mo", -0.01, -9.41, 0.02], ["Mo", -1.55, -14.1, 4.71], ["Mo", 0.07, -12.56, 3.12], ["Mo", 1.58, -10.99, 1.58], ["Mo", -14.18, -4.72, -1.58], ["Mo", -14.18, -7.84, 1.55], ["Mo", -12.59, -6.31, -0.01], ["Mo", -11.02, -4.73, -1.57], ["Mo", -12.63, -9.38, 3.18], ["Mo", -11.04, -7.82, 1.57], ["Mo", -9.46, -6.28, 0.0], ["Mo", -7.87, -4.71, -1.55], ["Mo", -6.3, -3.13, -3.0], ["Mo", -11.05, -10.94, 4.85], ["Mo", -9.45, -9.33, 3.16], ["Mo", -7.9, -7.81, 1.54], ["Mo", -6.31, -6.26, 0.0], ["Mo", -4.73, -4.7, -1.55], ["Mo", -3.15, -3.15, -3.12], ["Mo", -11.0, -14.16, 7.86], ["Mo", -9.42, -12.9, 6.28], ["Mo", -8.0, -10.94, 4.72], ["Mo", -6.37, -9.36, 3.11], ["Mo", -4.73, -7.83, 1.55], ["Mo", -3.16, -6.27, 0.0], ["Mo", -1.6, -4.71, -1.56], ["Mo", -7.83, -14.14, 7.86], ["Mo", -6.33, -12.56, 6.3], ["Mo", -5.13, -10.96, 4.71], ["Mo", -3.18, -9.38, 3.11], ["Mo", -1.6, -7.83, 1.56], ["Mo", -0.04, -6.26, 0.0], ["Mo", -3.17, -12.52, 6.29], ["Mo", -1.24, -11.02, 4.63], ["Mo", 0.01, -9.38, 3.08], ["Mo", 0.03, -12.56, 6.28], ["Mo", 1.71, -10.98, 4.66], ["Mo", -14.18, -4.73, 1.57], ["Mo", -12.64, -6.25, 3.12], ["Mo", -11.02, -4.72, 1.56], ["Mo", -9.44, -3.16, 0.01], ["Mo", -12.63, -9.34, 6.28], ["Mo", -11.1, -7.77, 4.69], ["Mo", -9.49, -6.23, 3.11], ["Mo", -7.87, -4.7, 1.56], ["Mo", -6.3, -3.12, 0.03], ["Mo", -11.0, -10.94, 7.85], ["Mo", -9.46, -8.97, 6.28], ["Mo", -7.88, -7.75, 4.65], ["Mo", -6.27, -6.24, 3.1], ["Mo", -4.73, -4.69, 1.57], ["Mo", -3.15, -3.14, 0.0], ["Mo", -1.56, -1.59, -1.56], ["Mo", -9.36, -12.54, 9.41], ["Mo", -7.84, -10.95, 7.85], ["Mo", -6.33, -9.33, 6.29], ["Mo", -4.73, -7.81, 4.67], ["Mo", -3.15, -6.25, 3.12], ["Mo", -1.62, -4.69, 1.56], ["Mo", -0.03, -3.13, 0.0], ["Mo", -1.6, -7.78, 4.65], ["Mo", -0.01, -6.24, 3.14], ["Mo", -12.59, -3.14, 3.13], ["Mo", -12.73, -6.22, 6.27], ["Mo", -11.07, -4.64, 4.68], ["Mo", -9.43, -3.11, 3.13], ["Mo", -7.85, -1.56, 1.56], ["Mo", -7.87, -4.62, 4.62], ["Mo", -6.29, -3.1, 3.13], ["Mo", -4.73, -1.56, 1.56], ["Mo", -17.26, -7.84, -7.85]]}, "run_times": ["relaxations with the learned potential PET-MAD, and not DFT, 5 runs (55 to 206 atoms): 23 to 1,086 s each on 4 vCPUs (AMD EPYC).", "PBEsol relaxation, in VASP, 8 runs (200 to 206 atoms): 486 to 8,257 s each on 32 vCPUs (AMD EPYC).", "r²SCAN single point with optical matrix elements, in VASP, 6 runs (200 to 206 atoms): 2,000 to 3,742 s each on 32 vCPUs (AMD EPYC, Intel Xeon).", "PBEsol single point with optical matrix elements, in VASP, 6 runs (200 to 206 atoms): 1,331 to 3,643 s each on 32 vCPUs (AMD EPYC).", "LDA single point with optical matrix elements, in VASP, 6 runs (200 to 206 atoms): 1,107 to 3,137 s each on 32 vCPUs (AMD EPYC)."]}